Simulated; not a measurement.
{"formula": "WMnRh2", "space_group": "I4/mmm", "property": "Bader charges", "method": {"name": "r²SCAN, with Bader's analysis of the density", "program": "our DFT code", "known_error": "In our tests on over 100 crystals, our DFT code's and VASP's mean charges of an element differed by 0.01 e in the median, and by about 0.3 e at most, in perchlorates, where our DFT code's match a calculation with all the electrons."}, "notes": ["A Bader charge is not an oxidation state: in a salt it's usually smaller, and in an alloy it also counts how the atoms share the space.", "Our own script averages the atoms' charges, and gives any maximum of the density on a bond between two like atoms of a non-metal or metalloid to those atoms.", "Electrons between the atoms, as in an electride, count as an atom's unless the density has a maximum there.", "The values leave out spin–orbit coupling.", "The remaining notes are on the crystal's structure and ground state.", "r²SCAN can give a metal moments that are too large, or that the real one lacks, and can choose the wrong order."], "structure": {"cell": {"a": 3.907, "c": 7.39}, "sites": [["W", "2a", 0, 0, 0], ["Mn", "2b", 0, 0, 0.5], ["Rh", "4d", 0, 0.5, 0.25]], "relaxed_in": "r²SCAN", "starting_structure": "a calculated one from the Alexandria database"}, "values": {"mean_charges_e": {"W": 0.77, "Mn": 0.67, "Rh": -0.72}, "mean_basin_volumes_Å3": {"W": 14.4, "Mn": 10.3, "Rh": 15.8}}, "ground_state": {"method": "r²SCAN", "program": "our DFT code", "energy_above_hull_meV_per_atom": 70, "magnetic_order": "antiferromagnetic"}, "run_times": {"this_property": ["Our DFT code, r²SCAN single point with Bader charges (16 atoms, 972 k-points, spin-polarised): 84 s on 16 vCPUs (Intel Xeon)."]}}